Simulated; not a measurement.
{"formula": "FrMgSb", "space_group": "P4/nmm", "property": "spin–orbit splittings at the band edges", "method": {"name": "r²SCAN with spin–orbit coupling", "program": "dft", "known_error": "In our tests on 11 semiconductors with no atom heavier than tellurium, r²SCAN's split-off energies were typically 5% under the measured ones (in Carrier and Wei, arXiv:cond-mat/0403409), while its gaps are usually too narrow, and its spin splittings have had only one test against measurement (Sakano et al., arXiv:1205.3005)."}, "notes": ["The bands, and so the gap, were made self-consistent with spin–orbit coupling, with no atom moved.", "The crystal has an inversion, which with time reversal keeps every level twofold, so no band's spins are split.", "The remaining notes are on the crystal's structure and ground state.", "Nearly all the compounds of Fr from which the hull is built are copies of like elements' compounds, so a missing competing phase is likelier than usual.", "Without spin–orbit coupling, a narrow gap in r²SCAN+rVV10 of a compound of Sb, Te, Hg or Tl can be too wide as well as too narrow.", "With spin–orbit coupling a gap in r²SCAN+rVV10 is usually too narrow, so it needn't be nearer the real one than the gap without."], "structure": {"origin_choice": 2, "cell": {"a": 4.92, "c": 9.121}, "sites": [["Fr", "2c", 0.25, 0.25, 0.3605], ["Mg", "2a", 0.75, 0.25, 0], ["Sb", "2c", 0.25, 0.25, 0.8259]], "relaxed_in": "r²SCAN+rVV10", "starting_structure": "a guess, made by putting other elements into another crystal's structure, with its cell estimated from like compounds, by learned potentials and a fit to DFT's volumes"}, "values": {"r²SCAN_gap_without_the_coupling_eV": 1.19, "r²SCAN_gap_with_the_coupling_eV": 0.97, "valence_top_at": "Z", "conduction_bottom_at": "Γ", "valence_spin_splitting_meV": 0, "valence_spin_splitting_coefficient_α_eV_Å": 0, "conduction_spin_splitting_meV": 0, "conduction_spin_splitting_coefficient_α_eV_Å": 0}, "ground_state": {"method": "r²SCAN+rVV10", "program": "dft", "energy_above_hull_meV_per_atom": 0, "magnetic_order": "none"}, "notes_on_the_results": {"notes": ["Without the coupling, neither edge is a threefold level that lies clear of the other bands, so no split-off energy is given."]}, "run_times": {"this_property": ["r²SCAN single point, 2 runs (6 atoms): 8 s (75 k-points) and 10 s (192 k-points) on 4 vCPUs.", "r²SCAN single point with band energies, 2 runs (6 atoms, 75 k-points): 9 s (bands at 12 k-points) and 14 s (bands at 46 k-points) on 4 vCPUs (Intel Xeon).", "r²SCAN+SOC single point with band energies (6 atoms, 75 k-points, with a search for the band edges over many further k-points): 79 s on 16 vCPUs (Intel Xeon).", "Together these used 24 vCPU-minutes."]}}